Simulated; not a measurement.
{"material": "amorphous SiO₂/largely crystalline HfO₂ with an oxide layer of 50% In and 50% Nb", "family": "dipole layers between amorphous silica and largely crystalline hafnia", "design": {"dopant": "Nb", "codopant": "In", "share": 50}, "added_cations_1e14_per_cm2": {"In": 3.63, "Nb": 3.63}, "method": "Learned potentials made this structure. NEP89 quenched the two films, and PET-MAD relaxed them, and then, with every mass set to 25 u, melted the middle of the stack at 5000 K, held it at 3200 K for 4.5 ps, cooled it to 1400 K in 9 ps and then to 100 K, and relaxed it. r²SCAN at 500 eV (PAW, Γ point, dipole correction) then relaxed it for up to 12 steps, towards 0.12 eV/Å. Atoms tagged 0 stayed where the potentials put them, and those tagged 2 moved as one body. The undoped stacks' and crystalline oxides' values were calculated beforehand in the DFT code, with the same PAW files. A threshold shift is the vacuum step of a blank, which is the same stack with a layer of HfO₂, less this stack's.", "check_against_measurements": "This method missed its check: for six elements, differences between mean shifts were 0.32 V off, where 0.25 was allowed and predicting no change gives 0.44. That supports a large change's direction, and not its size. The other quantities are unchecked. No measured shift was compared for In. No measured shift was compared for Nb.", "limits": "There is no silicon channel, gate metal or fixed charge, and the layer was put at the interface by hand. The potentials have no explicit long-range electrostatics. PET-MAD's energies favour large dipoles more than r²SCAN's do, so it probably exaggerates differences between layers. The slab's free faces can set its gap. The melt's height is fixed by an assumed volume for each oxide, which the added thickness mostly repeats.", "note": "This is one small glass. Its step scatters from glass to glass by 0.6 to 1.2 V, depending on the layer, so only the mean of many is a prediction. A state's shares are as the DFT code divides it among the atoms, and another division would give other shares.", "zero_of_the_shifts": "The blank only adds HfO₂ to HfO₂, which should shift nothing, yet its vacuum step lies 0.26 ± 0.05 V from that of the stack with no layer, for an unknown cause. So the zero of these shifts is unsure by about that much, and those from the blank were mostly more negative than the measured ones. This layer's mean shift is negative from the blank and positive from the stack with no layer, so the calculation doesn't show which way it moves a threshold.", "threshold_shift_of_all_cells_V": {"mean": -0.036, "standard_error": 0.068, "cells": 126, "mean_from_the_stack_with_no_layer": 0.229}, "r2SCAN": {"vacuum_step_hafnia_less_silica_eV": -1.28, "slab_gap_eV": 3.71, "highest_filled_state_shares": {"O": 0.95, "Si": 0.01, "Hf": 0.02, "Nb": 0.01, "In": 0.01}, "lowest_empty_state_shares": {"O": 0.32, "Si": 0.01, "Hf": 0.02, "Nb": 0.64, "In": 0.0}, "threshold_shift_V": -0.291, "largest_force_left_eV_per_angstrom": 0.12, "dopants": {"In": {"effective_coordination_number": 5.55, "oxygen_bond_angstrom": 2.17, "share_of_its_oxygens_on_Si": 0.05, "share_of_its_oxygens_on_Hf": 0.84}, "Nb": {"effective_coordination_number": 4.33, "oxygen_bond_angstrom": 1.897, "share_of_its_oxygens_on_Si": 0.38, "share_of_its_oxygens_on_Hf": 0.38}}, "Si_O_Si_bridges": 44, "oxygens_on_one_Si": 8, "O_O_bonds": 0}, "structure_from_the_learned_potentials": {"cell_angstrom": [10.5, 10.5, 29.0], "elements": "O Si Si O O Si Si O O Si O O O O O O Si Si O O O O O Si O O O O O Si O O Si Si Si O O O O O Si O Si O O Si O Si O O O O O O Si Si Si O Si O Si O O O O O Si Si Si O O O O O O O Hf O O Hf Hf O Hf O Hf O O Hf O O O Hf O O Hf O Hf O O Hf O O O O Hf O O O Hf Hf O O O Hf O Hf O Hf O O O Hf O Hf O Hf O O O Hf O O Hf O O Hf O Hf O O O Hf O O Nb O In O O Nb O O O In O O O O O O Nb In Nb O In O O O", "tags": "011101101001001000001100111100000101100011010011010001100011010011011000122121121211212112122221111211222212211222212111211221121211122122112122111111111111111111111111", "positions_angstrom": [[3.617, 1.126, 7.248], [9.608, 1.701, 11.859], [5.508, 9.519, 11.986], [7.333, 0.651, 9.467], [2.63, 7.328, 5.421], [6.958, 5.564, 11.53], [2.559, 8.839, 11.25], [6.095, 4.151, 5.658], [7.531, 6.658, 12.599], [1.507, 3.139, 6.044], [9.418, 0.23, 5.875], [1.986, 8.319, 9.841], [2.141, 4.634, 5.805], [0.182, 6.115, 5.867], [6.073, 2.798, 10.036], [10.441, 2.784, 5.712], [6.279, 2.517, 5.848], [1.749, 6.162, 6.197], [7.219, 9.412, 6.727], [8.988, 1.961, 7.798], [2.335, 10.396, 11.503], [9.456, 7.732, 17.864], [2.459, 2.173, 5.147], [8.832, 9.543, 6.828], [6.662, 4.271, 12.424], [4.351, 8.611, 10.932], [5.732, 6.307, 10.705], [0.016, 6.231, 13.217], [9.32, 8.074, 6.431], [2.61, 7.685, 8.517], [4.846, 8.746, 6.188], [6.202, 2.205, 7.447], [6.778, 5.261, 6.649], [8.185, 8.047, 12.072], [9.443, 6.507, 6.803], [9.762, 1.136, 10.292], [7.854, 1.609, 11.83], [1.699, 2.822, 7.639], [9.465, 6.393, 8.434], [7.808, 2.2, 5.397], [9.616, 9.956, 14.204], [1.938, 4.336, 13.153], [3.26, 8.761, 5.964], [9.195, 7.651, 10.837], [5.09, 1.649, 5.132], [9.194, 1.832, 6.173], [2.776, 1.781, 9.806], [2.284, 1.546, 11.359], [9.324, 9.931, 8.326], [8.121, 5.306, 10.426], [3.969, 6.852, 8.83], [2.619, 8.9, 7.442], [6.53, 4.688, 8.148], [3.224, 2.128, 12.546], [6.688, 1.438, 10.733], [3.077, 2.262, 8.275], [6.088, 8.315, 7.094], [6.265, 6.781, 6.604], [9.417, 6.218, 10.043], [4.035, 1.533, 15.147], [3.602, 1.123, 5.617], [5.484, 0.53, 11.405], [8.343, 5.433, 6.304], [1.749, 6.509, 7.805], [6.903, 8.876, 11.468], [9.561, 3.986, 14.753], [5.746, 3.326, 8.525], [8.87, 0.834, 8.996], [5.119, 7.477, 9.801], [5.972, 8.356, 8.727], [3.092, 10.142, 5.114], [4.138, 3.494, 8.375], [6.275, 9.603, 16.064], [0.326, 8.006, 21.862], [0.375, 9.757, 23.817], [7.053, 4.887, 15.133], [1.741, 9.756, 22.342], [9.579, 9.883, 19.195], [6.676, 9.805, 20.315], [6.989, 2.749, 22.361], [8.148, 6.326, 18.545], [5.578, 1.004, 21.872], [5.588, 0.978, 19.66], [1.522, 2.734, 20.197], [9.581, 4.5, 23.453], [9.516, 6.296, 19.978], [8.433, 9.753, 23.882], [5.453, 4.825, 16.337], [1.575, 6.236, 20.143], [8.101, 4.499, 22.074], [4.093, 1.152, 18.182], [6.989, 6.25, 22.36], [3.176, 9.754, 23.877], [8.435, 6.253, 23.882], [1.74, 2.755, 22.34], [1.433, 4.475, 18.109], [5.658, 8.074, 19.805], [7.15, 2.122, 14.559], [9.216, 4.632, 17.665], [6.993, 9.751, 22.356], [9.488, 2.537, 19.349], [1.48, 9.747, 20.17], [5.619, 2.749, 23.833], [5.574, 4.499, 21.874], [1.739, 6.256, 22.342], [2.855, 8.006, 22.058], [6.698, 2.82, 20.092], [8.104, 8.001, 22.069], [9.579, 8.002, 23.452], [5.364, 4.561, 19.749], [3.957, 4.478, 17.998], [5.575, 7.995, 21.874], [8.434, 2.749, 23.886], [9.582, 1.002, 23.451], [5.62, 6.248, 23.833], [0.155, 8.074, 19.546], [0.324, 4.504, 21.861], [2.783, 9.935, 18.268], [1.511, 1.076, 18.2], [2.0, 7.899, 12.374], [0.377, 2.755, 23.818], [0.273, 4.478, 16.231], [4.296, 9.532, 19.505], [4.322, 4.503, 23.454], [5.619, 9.752, 23.823], [2.644, 6.18, 18.5], [6.615, 4.957, 18.168], [2.858, 1.003, 22.056], [1.802, 8.005, 18.232], [4.323, 8.002, 23.454], [6.787, 6.241, 20.275], [4.207, 2.858, 20.014], [0.185, 0.95, 19.748], [2.854, 4.508, 22.058], [0.375, 6.253, 23.819], [4.72, 8.462, 15.422], [0.329, 1.009, 21.86], [4.324, 1.002, 23.453], [9.006, 10.3, 15.64], [5.004, 6.77, 16.428], [8.106, 1.002, 22.066], [2.825, 2.747, 18.591], [3.177, 2.754, 23.869], [3.177, 6.256, 23.874], [0.342, 4.61, 12.396], [3.461, 9.424, 16.535], [0.011, 4.401, 19.754], [8.782, 8.858, 13.306], [5.042, 9.188, 13.454], [7.786, 3.66, 13.942], [6.924, 7.959, 18.279], [0.908, 6.235, 15.735], [1.715, 3.138, 15.673], [8.141, 9.525, 17.4], [3.044, 7.456, 14.672], [9.342, 3.341, 12.371], [9.871, 0.704, 13.173], [0.221, 5.397, 10.623], [6.093, 2.926, 16.934], [0.536, 9.11, 14.51], [3.105, 2.886, 14.361], [7.789, 2.908, 18.179], [1.319, 7.44, 14.204], [7.042, 0.816, 18.142], [5.881, 1.102, 16.052], [4.286, 6.447, 19.606], [4.262, 4.237, 14.815], [0.828, 2.233, 11.702]]}, "structure_after_r2SCAN": {"cell_angstrom": [10.5, 10.5, 29.0], "elements": "O Si Si O O Si Si O O Si O O O O O O Si Si O O O O O Si O O O O O Si O O Si Si Si O O O O O Si O Si O O Si O Si O O O O O O Si Si Si O Si O Si O O O O O Si Si Si O O O O O O O Hf O O Hf Hf O Hf O Hf O O Hf O O O Hf O O Hf O Hf O O Hf O O O O Hf O O O Hf Hf O O O Hf O Hf O Hf O O O Hf O Hf O Hf O O O Hf O O Hf O O Hf O Hf O O O Hf O O Nb O In O O Nb O O O In O O O O O O Nb In Nb O In O O O", "tags": "011101101001001000001100111100000101100011010011010001100011010011011000122121121211212112122221111211222212211222212111211221121211122122112122111111111111111111111111", "positions_angstrom": [[3.617, 1.126, 7.248], [9.713, 1.816, 11.736], [5.628, 9.584, 11.842], [7.373, 0.688, 9.463], [2.63, 7.328, 5.421], [6.998, 5.668, 11.502], [2.665, 8.92, 11.187], [6.095, 4.151, 5.658], [7.59, 6.775, 12.552], [1.507, 3.139, 6.044], [9.418, 0.23, 5.875], [2.022, 8.412, 9.808], [2.141, 4.634, 5.805], [0.182, 6.115, 5.867], [6.104, 2.855, 10.034], [10.441, 2.784, 5.712], [6.279, 2.517, 5.848], [1.749, 6.162, 6.197], [7.219, 9.412, 6.727], [8.988, 1.961, 7.798], [2.414, 10.449, 11.552], [9.82, 7.961, 17.537], [2.459, 2.173, 5.147], [8.832, 9.543, 6.828], [6.732, 4.353, 12.378], [4.426, 8.699, 10.842], [5.726, 6.353, 10.72], [0.186, 6.426, 13.164], [9.32, 8.074, 6.431], [2.61, 7.685, 8.517], [4.846, 8.746, 6.188], [6.202, 2.205, 7.447], [6.778, 5.261, 6.649], [8.288, 8.143, 12.001], [9.443, 6.507, 6.803], [9.847, 1.186, 10.218], [7.93, 1.71, 11.78], [1.699, 2.822, 7.639], [9.465, 6.393, 8.434], [7.808, 2.2, 5.397], [9.804, 10.081, 14.037], [2.088, 4.474, 13.128], [3.26, 8.761, 5.964], [9.3, 7.714, 10.795], [5.09, 1.649, 5.132], [9.194, 1.832, 6.173], [2.811, 1.715, 9.761], [2.36, 1.595, 11.318], [9.324, 9.931, 8.326], [8.144, 5.405, 10.402], [3.969, 6.852, 8.83], [2.619, 8.9, 7.442], [6.53, 4.688, 8.148], [3.378, 2.285, 12.361], [6.753, 1.515, 10.706], [3.077, 2.262, 8.275], [6.088, 8.315, 7.094], [6.265, 6.781, 6.604], [9.481, 6.258, 10.037], [4.378, 1.706, 14.819], [3.602, 1.123, 5.617], [5.546, 0.609, 11.35], [8.343, 5.433, 6.304], [1.749, 6.509, 7.805], [7.027, 8.961, 11.34], [9.973, 4.19, 14.348], [5.746, 3.326, 8.525], [8.901, 0.842, 8.977], [5.12, 7.487, 9.779], [5.972, 8.356, 8.727], [3.092, 10.142, 5.114], [4.138, 3.494, 8.375], [6.53, 9.778, 15.853], [0.681, 8.289, 21.458], [0.73, 10.04, 23.413], [7.442, 5.062, 14.941], [2.096, 10.038, 21.938], [9.901, 10.127, 18.868], [7.01, 10.063, 19.908], [7.344, 3.031, 21.956], [8.5, 6.565, 18.198], [5.933, 1.286, 21.468], [5.895, 1.244, 19.295], [1.864, 2.983, 19.805], [9.936, 4.782, 23.048], [9.858, 6.524, 19.632], [8.788, 10.036, 23.478], [5.745, 5.049, 16.038], [1.93, 6.561, 19.715], [8.456, 4.781, 21.67], [4.423, 1.395, 17.782], [7.344, 6.532, 21.956], [3.531, 10.036, 23.472], [8.79, 6.536, 23.478], [2.095, 3.037, 21.935], [1.753, 4.734, 17.803], [5.974, 8.324, 19.414], [7.542, 2.263, 14.508], [9.53, 4.854, 17.272], [7.348, 10.033, 21.952], [9.82, 2.79, 18.942], [1.823, 10.02, 19.78], [5.974, 3.032, 23.429], [5.929, 4.781, 21.47], [2.094, 6.538, 21.938], [3.21, 8.288, 21.654], [7.043, 3.092, 19.728], [8.459, 8.283, 21.665], [9.934, 8.284, 23.048], [5.67, 4.817, 19.374], [4.26, 4.721, 17.633], [5.93, 8.277, 21.469], [8.789, 3.031, 23.482], [9.937, 1.285, 23.047], [5.975, 6.53, 23.429], [0.542, 8.293, 19.17], [0.679, 4.787, 21.456], [3.086, 10.208, 17.919], [1.817, 1.332, 17.814], [2.219, 7.863, 12.251], [0.732, 3.037, 23.414], [0.625, 4.616, 15.963], [4.635, 9.797, 19.115], [4.678, 4.785, 23.05], [5.974, 10.034, 23.419], [3.016, 6.457, 18.039], [6.951, 5.21, 17.818], [3.213, 1.286, 21.652], [2.157, 8.288, 17.832], [4.678, 8.284, 23.05], [7.13, 6.513, 19.888], [4.54, 3.1, 19.6], [0.504, 1.206, 19.36], [3.209, 4.79, 21.654], [0.73, 6.536, 23.414], [4.973, 8.648, 15.246], [0.684, 1.291, 21.456], [4.679, 1.284, 23.049], [9.284, 10.503, 15.472], [5.08, 6.952, 16.338], [8.461, 1.284, 21.662], [3.13, 2.996, 18.166], [3.532, 3.037, 23.465], [3.532, 6.539, 23.469], [0.447, 4.731, 12.453], [3.719, 9.765, 16.158], [0.344, 4.648, 19.394], [8.9, 8.976, 13.214], [5.208, 9.237, 13.306], [8.031, 3.767, 13.734], [7.261, 8.167, 17.905], [1.264, 6.378, 15.627], [2.146, 3.267, 15.62], [8.446, 9.78, 17.195], [3.271, 7.648, 14.54], [9.423, 3.459, 12.139], [9.994, 0.823, 13.022], [0.265, 5.457, 10.643], [6.283, 3.175, 16.684], [0.745, 9.276, 14.287], [3.408, 3.07, 14.151], [8.087, 3.176, 17.815], [1.551, 7.603, 14.077], [7.359, 1.099, 17.803], [6.108, 1.278, 15.883], [4.613, 6.695, 19.233], [4.591, 4.436, 14.507], [0.934, 2.314, 11.641]]}, "run_times": ["melt and quench of 2 cells with the learned potential PET-MAD, 64 runs (168 atoms): 4,223 to 6,777 s each on 4 vCPUs (AMD EPYC).", "r²SCAN relaxation, 127 runs (168 atoms): 143 to 1,041 s each on 16 vCPUs (AMD EPYC, Intel Xeon).", "HSE06 single point, 4 runs (168 atoms): 606 to 761 s each on 16 vCPUs (AMD EPYC, Intel Xeon)."]}